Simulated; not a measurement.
{"formula": "Sc5Ni3", "space_group": "P6_3/mcm", "property": "relaxed structure and formation energy", "method": {"name": "r²SCAN", "program": "dft", "known_error": "On alloys and other crystals with few anions or none in our tests, it missed measured formation enthalpies by 0.05 eV per atom and volumes by 1.5% on average. Its competing phases and elements may have used any of our builds. Put on one zero, their energies agreed within 0.13 meV per atom in nine of ten, but about one magnetic run in fifty ended in another state."}, "notes": ["A learned potential took the relaxation's first steps, and DFT finished it. No distortion of lower symmetry was looked for, except any that an order of spins or orbitals brings, so the crystal may be unstable against one.", "The hull is built from a list of measured and predicted phases of these elements, in the same method. Most of those were relaxed by a learned potential and then loosely by DFT, which in a few left the potential's cell as it was.", "In our tests the cohesive energies of 22 transition metals missed by 0.4 eV per atom on average, and a compound carries its elements' errors in proportion.", "The states at the Fermi level are averaged over about 0.1 eV.", "A label such as Sc1 counts that element's sites, in the structure's order.", "The formation energy is relative to hcp Sc (ferromagnetic in r²SCAN, unlike the real metal; the moments lower that metal by about 40 meV per Sc atom) and ferromagnetic fcc Ni.", "Our list of phases has no other structure of this formula, so none was compared."], "values": {"formation_energy_eV_per_atom": -0.311, "energy_above_hull_meV_per_atom": 58, "cohesive_energy_eV_per_atom": 4.57, "band_gap_eV": 0.0, "states_at_fermi_level_per_eV_per_atom": 0.94, "unenhanced_sommerfeld_coefficient_mJ_per_K2_per_mol_of_atoms": 2.22, "density_g_per_cm3": 4.65, "volume_Å3_per_atom": 17.91, "magnetic_order": "none", "dimensions_of_bonding": 3, "is_polar": false, "nearest_neighbours_Å": {"Sc–Ni": 2.72}, "neighbours": {"Sc1": "6 Ni at 2.73 Å and 8 Sc (2 at 2.77 and 6 at 3.29 Å)", "Sc2": "5 Ni (3 at 2.72 and 2 at 3.03 Å) and 10 Sc (2 at 3.27, 4 at 3.29 and 4 at 3.35 Å)", "Ni": "9 Sc (3 at 2.72, 4 at 2.73 and 2 at 3.03 Å) and 2 Ni at 3.15 Å"}, "lowest_mixture_of_other_formulas": [{"formula": "Sc2Ni", "space_group": "Pnma", "share_of_atoms": 0.75, "formation_energy_eV_per_atom": -0.337, "structure_is_by_analogy": true}, {"formula": "ScNi", "space_group": "Pm-3m", "share_of_atoms": 0.25, "formation_energy_eV_per_atom": -0.466, "structure_is_from": "the Materials Project"}], "energy_above_that_mixture_meV_per_atom": 58}, "structure": {"cell": {"a": 7.724, "c": 5.546}, "sites": [["Sc", "4d", "1/3", "2/3", 0], ["Sc", "6g", 0.2444, 0, 0.25], ["Ni", "6g", 0.5964, 0, 0.25]], "relaxed_in": "r²SCAN", "before_relaxation": {"source": "a calculated one from the Alexandria database", "space_group": "P6_3/mcm", "cell": {"a": 7.75, "c": 5.577}, "sites": [["Sc", "4d", "1/3", "2/3", 0], ["Sc", "6g", 0.2429, 0, 0.25], ["Ni", "6g", 0.5979, 0, 0.25]]}}, "notes_on_the_results": {"notes": ["No lower state came from starting with parallel or opposed spins."]}, "run_times": {"relaxation_and_ground_state": ["The learned potential PET-OMat, first guess at the structure, which DFT may not use (16 atoms): 10 s on 4 vCPUs (Intel Xeon).", "r²SCAN single point, 10 runs (16 atoms): from 22 s (175 k-points, light settings) to 48 s (441 k-points) on 4 vCPUs (Intel Xeon), summing to 6.7 min.", "r²SCAN single point, 8 runs (16 atoms, 175 k-points, spin-polarised, light settings): 12 to 39 s each on 16 vCPUs (Intel Xeon), summing to 3.9 min.", "r²SCAN relaxation (16 atoms, 175 k-points, 5 steps): 12 s on 16 vCPUs (Intel Xeon).", "r²SCAN single point with band energies (16 atoms, 175 k-points, bands at 96 k-points): 23 s on 16 vCPUs (Intel Xeon).", "Together these used 99 vCPU-minutes."]}}